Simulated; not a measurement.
{"material": "amorphous Nb₂O₅", "defect": "Cl in place of O", "method": "These results are calculated by density functional theory, in the hybrid HSE06 unless a key names another functional. The film is modelled by 6 periodic cells, with no surface, which were chosen from 8 for a low energy and a wide gap. First the learned potential PET-MAD-S 1.6 quenched them from the melt at about 60 K/ps, with springs to keep hot anions from pairing. r²SCAN then aged each by keeping whichever of over 100 local disturbances lowered it, and r²SCAN+rVV10 relaxed it to zero stress. Plain r²SCAN then relaxed its atoms once more. Each site is a random O atom of a cell. The film only relaxes about the defect, and isn't melted or annealed with it, so an impurity that was there during growth may be bonded otherwise. Our plane-wave PAW DFT code relaxed each charge at fixed volume and spin, first in r²SCAN (500 eV) from distorted starts and from the neighbouring charges' structures, and then in HSE06 (450 eV) from the best of those, at Γ. Spin–orbit coupling and zero-point motion are left out. Charged cells have Kumagai and Oba's correction, and vertical levels that of Gake et al., both in our own code, with the film's dielectric constants from perturbation theory in r²SCAN, at Γ in one to three of its cells.", "known_error": "In our tests, mostly on vacancies, H and main-group guests in oxides and nitrides, a site's thermodynamic level in HSE06 moved by 0.05 eV in VASP at the same structures (root mean square), by 0.2 in a cell four times as large, and by 0.2 with 60% more starts, which moved a mean of six sites by 0.1. Most hardly moved, and a few by 1 eV or more. Those starts moved HSE06's vertical levels by 0.4 eV, and formation energies in both HSE06 and r²SCAN by 0.2, apart from two sites in Si₃N₄. Where we compared them, HSE06's gaps of such cells lay from about 1.5 eV under measured ones (SiO₂ and AlN) to about 1 over (Nb₂O₅), so whether a level near an edge is in a real film's gap isn't settled.", "check_against_measurements": "In HSE06, eleven vertical levels in amorphous oxides were 0.9 eV from measured absorption, photoemission and detrapping energies (root mean square), which misses our bar of 0.6, though an absorption also has the attraction that these leave out. The error in a change was 1.2 eV, against 2.1 for predicting none. HSE06's thermodynamic levels in two silicate glasses failed against redox potentials in melts: under 80% of pairs were in order, and changes were worse than predicting none. A melt compensates each charge and these cells don't, and the errors follow the defect's charge, by about 1 eV for each unit.", "warnings": ["Some of these results are doubtful; see the notes after them."], "definitions": "A level is the Fermi level at which two relaxed charges are equal in energy, whatever barrier lies between them. A vertical level keeps the atoms of its first charge, and has no attraction between electron and hole. Each method's edges are its own highest filled and lowest empty levels of the same cell with nothing added. They can be tail states, and they and the film's own traps can lie on the miscoordinated atoms that a fast quench leaves. U is the level at which a charge gains an electron less that at which it loses one. It is given only at sites where every carrier is on or beside the defect, so its mean needn't be the difference of the mean levels. A carrier counts as spread if under about half of it lies in a sphere of 15 atoms' volume. So small a cell can't hold a shallow, hydrogen-like state. A state with no unpaired electron is spin-restricted. Each method has its own state of each charge, which is the lowest that it found, except that one with a spread carrier has to be 0.7 eV lower to count, and one with a carrier trapped elsewhere 0.5 eV. Charges that weren't tried can be lower, as the film itself can trap further carriers. A bond is any contact within 0.45 Å of the covalent radii's sum that no third atom bridges at over 80°. Formation energies have the Fermi level at the method's own valence edge, and exchange atoms with Cl₂ molecules and O₂ molecules. They leave out what the glass itself gained, where undoing the defect shows a gain. An atom's spin or share is that in its Voronoi cell.", "charges_tried": ["+1", "0", "−1"], "site": "6 of 6", "place_angstrom": [8.09, 1.23, 5.4], "bonds_of_the_O_that_was_there_in_r2scan": "Nb at 1.87, Nb at 1.94 Å", "the_host_cells_atoms_by_number_of_bonds_in_r2scan": {"Nb": {"5": 9, "6": 20, "7": 1}, "O": {"2": 53, "3": 22}}, "structure_before_relaxing_made_from_the_r2scan_host": {"lattice_angstrom": [[11.808, 0.078, 0.172], [0.081, 12.061, 0.189], [0.17, 0.193, 11.564]], "positions_angstrom": {"Nb1": [1.4, 2.1, 8.36], "Nb2": [10.5, 6.53, 1.92], "Nb3": [9.65, 1.28, 10.69], "Nb4": [4.35, 5.59, 1.29], "Nb5": [10.53, -0.18, 7.41], "Nb6": [2.66, 8.62, 11.53], "Nb7": [7.25, 11.59, 5.54], "Nb8": [3.78, 3.42, 11.04], "Nb9": [8.13, 6.07, 8.19], "Nb10": [0.38, 10.86, 0.09], "Nb11": [7.42, 11.78, 2.17], "Nb12": [10.66, 3.67, 7.76], "Nb13": [3.9, 12.07, 6.89], "Nb14": [3.47, 6.8, 9.14], "Nb15": [1.7, 10.19, 8.16], "Nb16": [0.68, 6.82, 7.58], "Nb17": [5.21, 10.24, 10.02], "Nb18": [7.76, 9.81, 8.14], "Nb19": [9.31, 5.23, 4.68], "Nb20": [3.85, 11.84, 0.8], "Nb21": [2.68, 10.87, 4.25], "Nb22": [6.18, 6.66, 3.49], "Nb23": [5.4, 8.5, 6.5], "Nb24": [10.26, 8.27, 10.38], "Nb25": [0.39, 8.08, 4.06], "Nb26": [10.78, 11.49, 3.69], "Nb27": [6.91, 3.83, 10.69], "Nb28": [8.99, 3.09, 1.9], "Nb29": [7.23, 8.33, 1.03], "Nb30": [9.76, 2.01, 5.07], "O31": [9.65, 0.31, 9.01], "O32": [8.76, 11.16, 7.08], "O33": [6.53, 8.37, 2.99], "O34": [4.56, 5.55, 3.13], "O35": [7.86, 4.0, 0.78], "O36": [9.3, 9.25, 8.92], "O37": [8.95, 4.15, 8.1], "O38": [3.13, 1.52, 7.48], "O39": [3.54, 11.09, 2.6], "O40": [8.52, 8.05, 11.17], "O41": [2.12, 8.45, 7.82], "O42": [8.92, 11.32, 3.78], "O43": [4.06, 8.52, 9.94], "O44": [11.63, 10.32, 7.73], "O45": [5.38, 2.93, 10.02], "O46": [1.07, 11.57, 3.88], "O47": [8.59, 12.14, 0.4], "O48": [10.52, 1.47, 3.41], "O49": [10.65, 0.1, 5.48], "O50": [1.2, 9.24, 1.0], "O51": [8.76, 3.35, 3.97], "O52": [7.39, 7.77, 7.79], "O53": [10.42, 3.85, 5.63], "O54": [1.55, 10.18, 10.07], "O55": [5.68, 9.51, 8.2], "O56": [1.85, -0.2, 0.31], "O57": [0.6, 7.28, 5.76], "O58": [7.88, 1.55, 2.22], "O59": [11.63, 7.89, 9.05], "O60": [11.06, 9.59, 4.28], "O61": [0.93, 3.16, 7.03], "O62": [9.0, 7.5, 2.02], "O63": [0.61, 0.41, 8.04], "O64": [2.15, 5.81, 8.1], "O65": [5.83, 7.07, 5.28], "O66": [11.31, 5.48, 7.65], "O67": [4.27, 9.58, 5.63], "O68": [11.33, 2.8, 9.3], "O69": [7.06, 9.7, 6.09], "O70": [6.43, 11.58, 3.91], "O71": [2.22, 11.02, 6.42], "O72": [6.16, 9.24, 11.4], "O73": [7.09, 10.8, 9.58], "O74": [10.04, 2.34, 0.6], "O75": [3.72, 12.33, 5.03], "O76": [10.76, 6.7, 0.09], "O77": [7.69, 5.64, 3.65], "O78": [3.58, 10.91, 8.48], "O79": [8.21, 2.59, 10.23], "O80": [10.92, 9.77, 11.18], "O81": [10.13, 4.73, 2.36], "O82": [9.44, 6.61, 9.2], "O83": [2.89, 4.44, 0.81], "O84": [3.63, 1.73, 0.57], "O85": [8.56, 5.84, 6.23], "O86": [6.29, 6.77, 12.87], "O87": [10.43, 6.61, 4.22], "O88": [5.85, 12.08, 6.72], "O89": [7.86, 10.03, 1.57], "O90": [5.8, 11.97, 1.4], "O91": [12.19, 7.25, 2.57], "O92": [4.55, 7.18, 7.61], "O93": [3.89, 10.16, 11.7], "O94": [3.44, 7.24, 1.1], "O95": [5.35, 4.08, 0.52], "O96": [11.53, 12.59, 11.05], "O97": [1.99, 9.0, 4.07], "O98": [11.13, 11.21, 1.91], "O99": [4.16, 5.46, 10.14], "O100": [2.41, 2.93, 9.84], "O101": [6.97, 5.29, 9.54], "O102": [1.99, 7.28, 10.41], "O103": [4.86, 12.02, 10.57], "O104": [10.28, 1.85, 7.01], "Cl105": [8.09, 1.23, 5.4]}}, "gap_in_hse06_ev": 4.32, "gap_in_r2scan_ev": 3.23, "levels": [{"charges": "+1/0", "above_valence_edge_in_hse06_ev": 3.55, "below_conduction_edge_in_hse06_ev": 0.77, "above_valence_edge_in_r2scan_ev": 2.87, "notes_on_hse06": ["Here the spin changes on the atoms beside the Cl, and hardly on the Cl itself."]}, {"charges": "0/−1", "above_valence_edge_in_hse06_ev": 3.94, "below_conduction_edge_in_hse06_ev": 0.38, "above_valence_edge_in_r2scan_ev": 3.28, "notes_on_hse06": ["Here the spin changes on the atoms beside the Cl, and hardly on the Cl itself."]}], "vertical_levels": [{"from_charge": "0", "to_charge": "+1", "above_valence_edge_in_hse06_ev": 2.47, "below_conduction_edge_in_hse06_ev": 1.85}, {"from_charge": "−1", "to_charge": "0", "above_valence_edge_in_hse06_ev": 2.77, "below_conduction_edge_in_hse06_ev": 1.54}], "u_by_charge_in_hse06_ev": {"0": 0.39}, "states_in_hse06": [{"charge": "+1", "unpaired_electrons": 0, "lowest_of_the_charges_tried_at_fermi_levels": "below 3.55 eV", "formation_energy_in_hse06_ev": -0.99, "formation_energy_in_r2scan_ev": -0.21, "correction_included_in_hse06_ev": 0.1, "bonds_of_the_added_Cl": "Nb at 2.46, Nb at 2.57 Å", "unpaired_electrons_tried_in_either_method": [0], "starts": {"HSE06": 2, "r²SCAN": 8}, "largest_force_ev_per_angstrom": 0.036, "relaxed_positions_of_atoms_that_moved_over_0.15_angstrom": {"Nb1": [2.19, 2.11, 8.26], "Nb5": [10.22, -0.14, 7.36], "Nb7": [7.36, 11.16, 5.26], "Nb8": [3.83, 3.42, 11.25], "Nb9": [8.23, 5.95, 8.18], "Nb11": [7.38, 11.86, 2.01], "Nb12": [10.79, 3.58, 7.96], "Nb13": [4.13, 11.92, 6.72], "Nb15": [1.82, 10.37, 8.19], "Nb18": [7.72, 9.63, 8.11], "Nb23": [5.32, 8.35, 6.51], "Nb30": [10.05, 2.13, 5.01], "O31": [9.47, 0.46, 8.93], "O32": [8.76, 10.92, 6.98], "O33": [6.7, 8.33, 3.05], "O37": [9.01, 4.13, 7.93], "O38": [3.69, 1.57, 7.19], "O41": [1.95, 8.62, 7.79], "O44": [11.69, 10.82, 7.96], "O47": [8.49, 12.27, 0.35], "O48": [10.72, 1.49, 3.42], "O53": [10.68, 3.88, 5.54], "O55": [5.7, 9.34, 8.18], "O61": [0.97, 3.06, 7.35], "O63": [1.48, 0.52, 8.55], "O66": [11.4, 5.43, 7.8], "O68": [10.82, 2.87, 9.59], "O69": [7.08, 9.45, 5.96], "O70": [6.42, 11.36, 3.77], "O75": [3.84, 12.19, 4.9], "O78": [3.72, 10.89, 8.4], "O85": [8.72, 5.88, 6.19], "O88": [5.98, 11.75, 6.54], "O96": [11.38, 12.48, 11.02], "O100": [2.6, 3.03, 9.87], "O104": [10.46, 1.86, 7.01], "Cl105": [7.79, 1.52, 5.76]}}, {"charge": "0", "unpaired_electrons": 1, "carriers": "on or beside the defect", "lowest_of_the_charges_tried_at_fermi_levels": "above 3.55 eV and below 3.94 eV", "formation_energy_in_hse06_ev": 2.56, "formation_energy_in_r2scan_ev": 2.65, "bonds_of_the_added_Cl": "Nb at 2.47, Nb at 2.49 Å", "atoms_with_most_spin": [{"atom": "Nb7", "spin": 0.74, "from_the_added_atom_angstrom": 2.5, "bonds": "O at 1.80, O at 2.01, O at 2.02, O at 2.21, O at 2.28, Cl at 2.49 Å"}], "other_minima": [{"uncorrected_energy_over_this_in_hse06_ev": 0.24, "unpaired_electrons": 1}], "unpaired_electrons_tried_in_either_method": [1], "starts": {"HSE06": 3, "r²SCAN": 10}, "largest_force_ev_per_angstrom": 0.021, "relaxed_positions_of_atoms_that_moved_over_0.15_angstrom": {"Nb1": [2.16, 2.1, 8.28], "Nb5": [10.21, -0.14, 7.35], "Nb7": [7.34, 11.28, 5.33], "Nb8": [3.83, 3.39, 11.26], "Nb9": [8.24, 5.93, 8.2], "Nb12": [10.79, 3.57, 7.94], "Nb13": [4.1, 11.93, 6.76], "Nb15": [1.8, 10.34, 8.17], "Nb18": [7.68, 9.61, 8.11], "Nb30": [10.03, 2.14, 4.99], "O31": [9.48, 0.47, 8.92], "O32": [8.73, 10.94, 7.01], "O33": [6.67, 8.33, 3.04], "O37": [9.02, 4.1, 7.92], "O38": [3.68, 1.6, 7.24], "O41": [1.96, 8.59, 7.78], "O44": [11.66, 10.8, 7.93], "O48": [10.72, 1.52, 3.41], "O49": [10.46, 0.15, 5.41], "O52": [7.43, 7.6, 7.82], "O53": [10.66, 3.88, 5.52], "O55": [5.68, 9.29, 8.24], "O61": [0.98, 3.07, 7.33], "O63": [1.45, 0.51, 8.53], "O66": [11.4, 5.42, 7.78], "O68": [10.85, 2.87, 9.57], "O69": [7.05, 9.43, 6.09], "O75": [3.82, 12.22, 4.93], "O82": [9.44, 6.49, 9.31], "O85": [8.72, 5.87, 6.2], "O88": [5.91, 11.72, 6.67], "O96": [11.41, 12.49, 10.99], "O100": [2.58, 3.02, 9.9], "O101": [6.96, 5.19, 9.43], "O104": [10.5, 1.84, 6.98], "Cl105": [7.76, 1.58, 5.78]}}, {"charge": "−1", "unpaired_electrons": 2, "carriers": "on or beside the defect", "lowest_of_the_charges_tried_at_fermi_levels": "above 3.94 eV", "formation_energy_in_hse06_ev": 6.5, "formation_energy_in_r2scan_ev": 5.93, "correction_included_in_hse06_ev": -0.05, "bonds_of_the_added_Cl": "Nb at 2.44, Nb at 2.48 Å", "atoms_with_most_spin": [{"atom": "Nb30", "spin": 0.8, "from_the_added_atom_angstrom": 2.4, "bonds": "O at 1.90, O at 1.99, O at 2.07, O at 2.08, O at 2.18, Cl at 2.44 Å"}, {"atom": "Nb7", "spin": 0.75, "from_the_added_atom_angstrom": 2.5, "bonds": "O at 1.82, O at 2.02, O at 2.02, O at 2.15, O at 2.33, Cl at 2.48 Å"}], "other_minima": [{"uncorrected_energy_over_this_in_hse06_ev": 0.07, "unpaired_electrons": 2, "carriers": "some trapped elsewhere in the film"}, {"uncorrected_energy_over_this_in_hse06_ev": 0.25, "unpaired_electrons": 0}], "unpaired_electrons_tried_in_either_method": [0, 2], "starts": {"HSE06": 3, "r²SCAN": 18}, "largest_force_ev_per_angstrom": 0.019, "relaxed_positions_of_atoms_that_moved_over_0.15_angstrom": {"Nb30": [9.97, 2.11, 5.01], "O40": [8.55, 8.21, 11.22], "O51": [9.03, 3.49, 3.78], "O68": [11.49, 2.86, 9.29], "O76": [10.83, 6.92, 0.11], "O77": [7.6, 5.58, 3.78], "O81": [10.26, 4.74, 1.92], "O82": [9.44, 6.6, 9.35], "O87": [10.35, 6.51, 4.14], "O88": [5.81, 11.92, 6.79], "Cl105": [7.65, 1.83, 5.72]}}], "notes_on_the_results": {"warnings": ["A later check found that this learned potential's quench tends to leave Nb₂O₅ too open. We haven't tested how that affects the defects."]}}